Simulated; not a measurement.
{"formula": "LaGaSn2", "space_group": "P4/mmm", "property": "electric field gradients and quadrupole couplings", "method": {"name": "r²SCAN", "program": "dft", "known_error": "In our tests on 74 crystals, 83 quadrupole couplings of various elements lay typically 10% from the measured ones, and within 25% four times in five, though small ones can be far off."}, "notes": ["The gradients are for atoms at rest. Vzz is the tensor's principal value of largest size. A coupling is the size of eQVzz/h, for the isotope's tabulated quadrupole moment Q (Stone, IAEA, INDC(NDS)-0833, 2021).", "Spin–orbit coupling is left out, which can move the gradients at and beside Sn. In our tests it moved some heavy elements' by next to nothing, and Bi's in Bi₂Se₃ by over half.", "The remaining notes are on the crystal's structure and ground state.", "r²SCAN puts grey tin, the reference for Sn, about 0.1 eV per atom too far below white tin, the metal (against the real difference in Mehl et al., arXiv:2010.07168). So a metal's formation energy can be about 0.1 eV too high for each Sn atom, as our fit to measured intermetallics also finds, with a wide scatter. That changes its energy above the hull only where elemental Sn is a competing phase."], "caution": "Some of these results are doubtful; see the notes after them.", "values": {"sites": {"La": {"Vzz_1e21_V_per_m2": 1.78, "asymmetry": 0.0, "isotope": "139La", "quadrupole_coupling_size_MHz": 8.87, "highest_NQR_line_MHz": 1.9}, "Ga": {"Vzz_1e21_V_per_m2": 6.18, "asymmetry": 0.0, "Vzz_axis": "along c", "isotope": "69Ga", "quadrupole_coupling_size_MHz": 25.5, "highest_NQR_line_MHz": 12.8}, "Sn": {"Vzz_1e21_V_per_m2": 15.9, "asymmetry": 0.62}}}, "structure": {"cell": {"a": 4.616, "c": 4.845}, "sites": [["La", "1a", 0, 0, 0], ["Ga", "1c", 0.5, 0.5, 0], ["Sn", "2e", 0, 0.5, 0.5]], "relaxed_in": "r²SCAN", "starting_structure": "a calculated one from the Alexandria database"}, "ground_state": {"method": "r²SCAN", "program": "dft", "energy_above_hull_meV_per_atom": 53, "magnetic_order": "none"}, "notes_on_the_results": {"notes": ["By Löwdin's projections, Ga's p orbital along the axis of Vzz holds 0.52 electrons, and the two across it 0.66 each on average. These counts move charge from anions to cations, so they compare only between sites with like neighbours, and to about 0.03 electron. In our tests an imbalance of under 0.2 electron followed the gradient poorly.", "At La and Sn, a coarser mesh of k-points may change the gradient by up to a quarter, or by 0.04 × 10²¹ V/m² where it is small."]}, "run_times": {"this_property": ["r²SCAN single point with electric field gradients (4 atoms, 9,248 k-points): 14 s on 16 vCPUs (AMD EPYC).", "r²SCAN single point with electric field gradients (4 atoms, 3,718 k-points): 28 s on 4 vCPUs (AMD EPYC).", "r²SCAN single point (4 atoms, 2,016 k-points): 19 s on 4 vCPUs (AMD EPYC).", "Together these used 6.9 vCPU-minutes."]}}